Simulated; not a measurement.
{"formula": "C7H5FN2S", "space_group": "P2_1/c", "property": "electric field gradients and quadrupole couplings", "method": {"name": "r²SCAN+rVV10", "program": "dft", "known_error": "In our tests on 74 crystals, 83 quadrupole couplings of various elements lay typically 10% from the measured ones, and within 25% four times in five, though small ones can be far off."}, "notes": ["The gradients are for atoms at rest. Vzz is the tensor's principal value of largest size. A coupling is the size of eQVzz/h, for the isotope's tabulated quadrupole moment Q (Stone, IAEA, INDC(NDS)-0833, 2021). A site's number counts its element's sites in the structure's order.", "Our tests had no ²H, and no ¹⁴N in a molecule. Where water or a CH₃, NH₃ or NH₄ group turns, a measured coupling is an average, and can be far smaller.", "The remaining notes are on the crystal's structure and ground state.", "In a crystal of molecules, the gap in r²SCAN+rVV10 was typically 35 to 45% narrower than by G₀W₀ in our tests."], "caution": "Some of these results are doubtful; see the notes after them.", "values": {"sites": {"C1": {"Vzz_1e21_V_per_m2": -1.83, "asymmetry": 0.58}, "C2": {"Vzz_1e21_V_per_m2": -2.08, "asymmetry": 0.3}, "C3": {"Vzz_1e21_V_per_m2": -2.28, "asymmetry": 0.35}, "C4": {"Vzz_1e21_V_per_m2": 2.37, "asymmetry": 0.14}, "C5": {"Vzz_1e21_V_per_m2": 1.68, "asymmetry": 0.23}, "C6": {"Vzz_1e21_V_per_m2": 2.14, "asymmetry": 0.22}, "C7": {"Vzz_1e21_V_per_m2": 4.25, "asymmetry": 0.93}, "H1": {"Vzz_1e21_V_per_m2": 3.62, "asymmetry": 0.16, "isotope": "2H", "quadrupole_coupling_size_MHz": 0.25, "highest_NQR_line_MHz": 0.198}, "H2": {"Vzz_1e21_V_per_m2": 2.69, "asymmetry": 0.22, "isotope": "2H", "quadrupole_coupling_size_MHz": 0.186, "highest_NQR_line_MHz": 0.15}, "H3": {"Vzz_1e21_V_per_m2": 2.89, "asymmetry": 0.07, "isotope": "2H", "quadrupole_coupling_size_MHz": 0.2, "highest_NQR_line_MHz": 0.153}, "H4": {"Vzz_1e21_V_per_m2": 2.89, "asymmetry": 0.07, "isotope": "2H", "quadrupole_coupling_size_MHz": 0.2, "highest_NQR_line_MHz": 0.153}, "H5": {"Vzz_1e21_V_per_m2": 2.9, "asymmetry": 0.08, "isotope": "2H", "quadrupole_coupling_size_MHz": 0.2, "highest_NQR_line_MHz": 0.154}, "N1": {"Vzz_1e21_V_per_m2": -7.65, "asymmetry": 0.43, "Vzz_axis": "at 83° to the line to its nearest atom, an H", "isotope": "14N", "quadrupole_coupling_size_MHz": 3.78, "highest_NQR_line_MHz": 3.24}, "N2": {"Vzz_1e21_V_per_m2": -5.58, "asymmetry": 0.79, "Vzz_axis": "at 56° to its shortest bond (to C)", "isotope": "14N", "quadrupole_coupling_size_MHz": 2.76, "highest_NQR_line_MHz": 2.61}, "S": {"Vzz_1e21_V_per_m2": 17.7, "asymmetry": 0.98, "isotope": "33S", "quadrupole_coupling_size_MHz": 29.7, "highest_NQR_line_MHz": 17.1}, "F": {"Vzz_1e21_V_per_m2": 27.6, "asymmetry": 0.15}}}, "structure": {"cell": {"a": 14.822, "b": 3.831, "c": 11.622, "beta": 92.26}, "sites": [["C", "4e", 0.0906, 0.17, 0.1281], ["C", "4e", 0.2163, 0.5388, 0.5578], ["C", "4e", 0.254, 0.102, 0.1611], ["C", "4e", 0.2727, 0.7052, 0.4818], ["C", "4e", 0.3454, 0.078, 0.1907], ["C", "4e", 0.3645, 0.7296, 0.5092], ["C", "4e", 0.3982, 0.59, 0.6123], ["H", "4e", 0.0138, 0.5686, 0.806], ["H", "4e", 0.0431, 0.6724, 0.4256], ["H", "4e", 0.2444, 0.6814, 0.9031], ["H", "4e", 0.3753, 0.1876, 0.2691], ["H", "4e", 0.4102, 0.6407, 0.9527], ["N", "4e", 0.0019, 0.2318, 0.1416], ["N", "4e", 0.1239, 0.0024, 0.042], ["S", "4e", 0.1693, 0.2075, 0.739], ["F", "4e", 0.4877, 0.6221, 0.638]], "relaxed_in": "r²SCAN+rVV10", "starting_structure": "a measured one from the Crystallography Open Database"}, "ground_state": {"method": "r²SCAN+rVV10", "program": "dft", "energy_above_hull_meV_per_atom": 244, "magnetic_order": "none"}, "notes_on_the_results": {"notes": ["By Löwdin's projections, N1's p orbital along the axis of Vzz holds 1.68 electrons, and the two across it 1.28 each on average; N2's p orbital along the axis of Vzz holds 1.52 electrons, and the two across it 1.22 each on average. These counts move charge from anions to cations, so they compare only between sites with like neighbours, and to about 0.03 electron. In our tests such counts followed large changes of a gradient, but not always those of about 10%.", "Where the asymmetry is near 1, Vzz's sign and axis say little.", "The remaining notes are on the crystal's structure and ground state.", "Its volume ends 6% smaller than in the measured structure from which it began. The calculation leaves out thermal and zero-point expansion."]}, "run_times": {"this_property": ["r²SCAN+rVV10 single point with electric field gradients (64 atoms, 64 k-points): 22 s on 16 vCPUs (Intel Xeon).", "r²SCAN+rVV10 single point (64 atoms, 64 k-points): 49 s on 16 vCPUs (Intel Xeon).", "Together these used 19 vCPU-minutes."]}}